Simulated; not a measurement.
{"formula": "Hf2Cr3Si", "space_group": "R-3m", "property": "plasma frequency and Fermi velocity", "method": {"name": "r²SCAN", "program": "The DFT code and BoltzTraP2 26.3.1", "known_error": "In our tests on 28 metals, its plasma frequencies missed the measured ones by 13% in the median and were mostly too high, most of all in the magnets Fe and FeSn, at 1.7 and 2.6 times the measured."}, "notes": ["BoltzTraP2 interpolated the bands from 2289 irreducible k-points. The sums over the Fermi surface are at 300 K, without spin–orbit coupling, averaged over magnetic domains. The plasma frequency is Drude's, unscreened. All electrons are taken to have one mean free path λ, which isn't calculated. Correlations that make electrons heavier are left out.", "These are the figures of the magnetic order that is given, and can change much with that order.", "The remaining notes are on the crystal's structure and ground state.", "r²SCAN puts the magnetic metals Cr, Fe and Co too low in energy beside many of their compounds, so one that has been made can seem unstable, most of all where that element is among its competing phases.", "r²SCAN can give a metal moments that are too large, or that the real one lacks, and can choose the wrong order."], "caution": "The crystal's structure or ground state is in some doubt; see the notes after the results.", "structure": {"cell": {"a": 4.974, "c": 12.483}, "sites": [["Hf", "6c", 0, 0, 0.3781], ["Cr", "9d", 0.5, 0, 0.5], ["Si", "3a", 0, 0, 0]], "relaxed_in": "r²SCAN", "starting_structure": "a calculated one from the Alexandria database"}, "values": {"plasma_frequency_eV": 2.6, "rms_fermi_velocity_1e5_m_per_s": 2.16, "resistivity_times_mean_free_path_1e-16_ohm_m2": 17.7, "lowest_plasma_frequency_eV": 2.54, "highest_plasma_frequency_eV": 2.63, "resistivity_times_mean_free_path_along_best_axis_1e-16_ohm_m2": 16.8, "resistivity_times_mean_free_path_along_worst_axis_1e-16_ohm_m2": 19.8}, "ground_state": {"method": "r²SCAN", "program": "dft", "energy_above_hull_meV_per_atom": 202, "magnetic_order": "antiferromagnetic"}, "notes_on_the_results": {"notes": ["The plasma frequency is 2.63 eV in the ab plane and 2.54 along c, with a root mean square of 2.60. On their own k-mesh, these sums have 0.83 states per eV and atom at the Fermi level.", "The resistivity times λ is 16.8 × 10⁻¹⁶ Ω m² in the ab plane and 19.8 along c, with a harmonic mean of 17.7.", "The remaining notes are on the crystal's structure and ground state.", "Another structure of this formula, one from the Materials Project in space group P6_3/mmc, lies 31 meV per atom below the crystal.", "In its magnetic order, a distortion strains the crystal by up to 0.4%, which is averaged out in the structure that is given."]}, "run_times": {"this_property": ["r²SCAN single point with band energies, 11 runs (12 atoms, 512 k-points, spin-polarised): from 30 s (bands at 320 k-points) to 2.0 min (bands at 572 k-points) on 16 vCPUs, summing to 12 min.", "BoltzTraP2, band interpolation and Boltzmann transport, 4 runs (12 atoms, 22 bands): from 6 s (132 irreducible k-points) to 27 s (2,289 irreducible k-points) on 4 vCPUs (Intel Xeon), summing to 48 s.", "Together these used 3.2 vCPU-hours."]}}